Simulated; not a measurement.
{"formula": "Na3Sc2(BO3)3", "space_group": "R-3c", "property": "spin–orbit splittings at the band edges", "method": {"name": "r²SCAN with spin–orbit coupling", "program": "dft", "known_error": "In our tests on 11 semiconductors with no atom heavier than tellurium, r²SCAN's split-off energies were typically 5% under the measured ones (in Carrier and Wei, arXiv:cond-mat/0403409), while its gaps are usually too narrow, and its spin splittings have had only one test against measurement (Sakano et al., arXiv:1205.3005)."}, "notes": ["The bands, and so the gap, were made self-consistent with spin–orbit coupling, with no atom moved.", "The crystal has an inversion, which with time reversal keeps every level twofold, so no band's spins are split.", "The remaining notes are on the crystal's structure and ground state.", "The gap in r²SCAN is typically 20 to 30% too narrow, by our tests."], "structure": {"cell": {"a": 8.579, "c": 20.017}, "sites": [["Na", "18e", 0.3326, 0, 0.25], ["Sc", "12c", 0, 0, 0.1726], ["B", "18e", 0.6597, 0, 0.25], ["O", "18e", 0.8207, 0, 0.25], ["O", "36f", 0.0303, 0.2204, 0.1251]], "relaxed_in": "r²SCAN", "starting_structure": "a measured one from the Crystallography Open Database"}, "values": {"r²SCAN_gap_without_the_coupling_eV": 4.25, "r²SCAN_gap_with_the_coupling_eV": 4.25, "valence_top_at": "Γ", "conduction_bottom_at": "Γ", "valence_spin_splitting_meV": 0, "valence_spin_splitting_coefficient_α_eV_Å": 0, "conduction_spin_splitting_meV": 0, "conduction_spin_splitting_coefficient_α_eV_Å": 0}, "ground_state": {"method": "r²SCAN", "program": "dft", "energy_above_hull_meV_per_atom": 4, "magnetic_order": "none"}, "notes_on_the_results": {"notes": ["Without the coupling, neither edge is a threefold level that lies clear of the other bands, so no split-off energy is given."]}, "run_times": {"this_property": ["r²SCAN+SOC single point with band energies (34 atoms, 3×3×3 k-mesh, with a search for the band edges over many further k-points): 18 s on 16 vCPUs (AMD EPYC)."]}}